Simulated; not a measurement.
{"material": "monolayer MoSSe (Se side down) on TiN(100)", "family": "contacts to monolayer semiconductors", "design": {"channel": "Se-down-MoSSe", "contact": "TiN", "face": null}, "system": "monolayer MoSSe (Se side down) on TiN(100)", "channel": "MoSSe (Se side down)", "contact": "TiN", "contact_structure": "rock salt", "contact_face": "(100)", "method": "One unstrained sheet on a slab of the contact, relaxed in r²SCAN+rVV10 by our DFT code, with 0.1 eV of Gaussian smearing, from a structure that the learned potential PET-MAD had chosen and relaxed. The free sheet's HSE06 band edges, with spin–orbit shifts from r²SCAN in VASP, are placed by the electrostatic potential at the sheet's innermost atoms. The values are the cells' weighted mean.", "check_against_measurements": {"summary": "Against published spectra of 18 monolayers on clean conductors (such as those of Bruix et al.), hole barriers were 0.20 eV off (root mean square, and 0.64 at worst), and the change from one channel to another 0.13 eV off, while three monolayer transistors' electron barriers (Xing et al. and Liu et al.) were 0.16 to 0.63 eV under the calculated ones. The change from one contact to another is much less sure: in those spectra it was 0.23 eV off, no better than predicting no change (0.20), and in devices, mostly of thicker flakes that were calculated as one sheet, it was 0.34 eV off against 0.42, a gain that rests on one laboratory's series, with only 5 of 14 large calculated changes measured at half their size or more. One more measured contact gave no result, as its relaxation didn't settle. A later comparison, with one spectrum each of MoSSe, WSSe, PtTe₂, phosphorene, arsenene and PbI₂ (such as that of Sakano et al.), was worse: their hole barriers were 0.38 eV off (0.73 for phosphorene), and a change of channel 0.41 eV, against 0.73 for predicting none. Beyond those, only the dichalcogenides of Mo and W, PtSe₂, InSe and GaSe were compared. The other properties, the metallic compounds and most of the other contacts weren't.", "properties": {"electron barrier": {"bar": "missed, with an error of 0.23 eV in a change of contact in spectra, against 0.20 for predicting no change, though it met the bar in devices and, over all the spectra, for a change of channel", "least_change_taken_as_resolved": "0.45 eV"}, "hole barrier": {"bar": "missed, with an error of 0.23 eV in a change of contact in spectra, against 0.20 for predicting no change, though it met the bar in devices and, over all the spectra, for a change of channel", "least_change_taken_as_resolved": "0.45 eV"}}, "failed": {"a barrier's change between two contacts, against spectra": "an error in a change of 0.23 eV, against a bar of 0.40 and 0.20 for predicting no change, though it beat that against devices"}}, "limits": "This is an ideal, clean and static contact to an undoped sheet, unlike a metal that is evaporated straight onto one. The free sheet's edges are moved rigidly, which leaves out the contact's screening of the gap and the mixing of their states. Barriers read from transistors can be far lower. Only pure Fe, Co and Ni have spin, and no charge density wave is looked for, though a contact's free top layer can relax into one. The sheet can shift one thin slab's work function by up to about 0.3 eV.", "notes": ["its edges are moved with the potential at its middle, so once carriers enter a band that lies on one side, the barriers can be off by about 0.3 eV"], "definitions": "The electron barrier is the sheet's conduction edge less the Fermi level, and the hole barrier the Fermi level less its valence edge. The spacing is between the two facing planes of atoms. The work of separation parts the two without letting either relax.", "free_sheet": {"structure": "Janus 2H", "lattice_A": [3.237, 3.237], "ionisation_energy_eV": 5.588, "electron_affinity_eV": 3.641}, "values": {"electron_barrier_eV": 0.267, "hole_barrier_eV": 1.68, "work_function_of_slab_underside_eV": 2.864, "vacuum_level_change_on_adding_sheet_eV": 1.78, "rigid_work_of_separation_J_per_m2": 0.627, "spacing_between_outer_planes_A": 3.08}, "cells": [{"contact_thickness": "5 planes", "contact_strains": [0.0434, -0.0257], "area_A2": 108.87, "weight": 0.5, "values": {"electron_barrier_eV": 0.268, "hole_barrier_eV": 1.679, "work_function_of_slab_underside_eV": 2.851, "vacuum_level_change_on_adding_sheet_eV": 1.793, "rigid_work_of_separation_J_per_m2": 0.639, "spacing_between_outer_planes_A": 3.065}, "largest_force_eV_per_A": 0.005, "structure_from_learned_potential": {"cell_A": [[-9.71, 0.0, 0.0], [3.237, -11.212, 0.0], [0.0, 0.0, 28.946]], "symbols": ["Mo", "S", "Se", "Mo", "S", "Se", "Mo", "S", "Se", "Mo", "S", "Se", "Mo", "S", "Se", "Mo", "S", "Se", "Mo", "S", "Se", "Mo", "S", "Se", "Mo", "S", "Se", "Mo", "S", "Se", "Mo", "S", "Se", "Mo", "S", "Se", "Ti", "Ti", "Ti", "Ti", "Ti", "Ti", "Ti", "Ti", "Ti", "Ti", "Ti", "Ti", "N", "N", "N", "N", "N", "N", "N", "N", "N", "N", "N", "N", "Ti", "Ti", "Ti", "Ti", "Ti", "Ti", "Ti", "Ti", "Ti", "Ti", "Ti", "Ti", "N", "N", "N", "N", "N", "N", "N", "N", "N", "N", "N", "N", "Ti", "Ti", "Ti", "Ti", "Ti", "Ti", "Ti", "Ti", "Ti", "Ti", "Ti", "Ti", "N", "N", "N", "N", "N", "N", "N", "N", "N", "N", "N", "N", "Ti", "Ti", "Ti", "Ti", "Ti", "Ti", "Ti", "Ti", "Ti", "Ti", "Ti", "Ti", "N", "N", "N", "N", "N", "N", "N", "N", "N", "N", "N", "N", "Ti", "Ti", "Ti", "Ti", "Ti", "Ti", "Ti", "Ti", "Ti", "Ti", "Ti", "Ti", "N", "N", "N", "N", "N", "N", "N", "N", "N", "N", "N", "N"], "positions_A": [[-4.709, -9.799, 20.336], [-4.696, -7.949, 21.896], [-4.678, -7.903, 18.671], [-6.304, -7.002, 20.37], [-6.317, -5.149, 21.935], [-6.313, -5.12, 18.722], [-7.934, -4.203, 20.408], [-7.95, -2.318, 21.926], [-7.964, -2.357, 18.712], [-1.472, -9.799, 20.359], [-1.46, -7.945, 21.912], [-1.439, -7.908, 18.704], [-3.073, -6.994, 20.382], [-3.09, -5.141, 21.944], [-3.074, -5.104, 18.746], [-4.708, -4.19, 20.412], [-4.73, -2.309, 21.931], [-4.726, -2.328, 18.728], [-6.345, -1.383, 20.375], [-6.339, 0.492, 21.889], [-6.33, 0.483, 18.666], [1.776, -9.815, 20.355], [1.793, -7.956, 21.905], [1.794, -7.938, 18.689], [0.172, -7.01, 20.391], [0.164, -5.149, 21.946], [0.163, -5.138, 18.745], [-1.462, -4.202, 20.426], [-1.476, -2.316, 21.938], [-1.49, -2.357, 18.74], [-3.103, -1.392, 20.396], [-3.09, 0.489, 21.905], [-3.091, 0.462, 18.697], [0.14, -1.401, 20.382], [0.157, 0.481, 21.891], [0.141, 0.443, 18.663], [-5.924, -1.876, 15.394], [-2.96, -0.93, 15.392], [0.006, 0.011, 15.41], [-5.13, -4.683, 15.394], [-2.156, -3.739, 15.394], [0.818, -2.794, 15.395], [-4.326, -7.489, 15.408], [-1.354, -6.549, 15.391], [1.612, -5.602, 15.393], [-3.499, -10.288, 15.407], [-0.541, -9.346, 15.393], [2.418, -8.403, 15.402], [-5.392, -9.344, 15.512], [-2.432, -8.416, 15.508], [0.533, -7.47, 15.504], [-7.814, -0.931, 15.512], [-1.608, -11.216, 15.507], [1.356, -10.271, 15.507], [-7.008, -3.736, 15.508], [-4.033, -2.808, 15.5], [-1.068, -1.86, 15.5], [-6.206, -6.543, 15.51], [-3.238, -5.614, 15.498], [-0.273, -4.664, 15.498], [-7.822, -0.934, 13.381], [-4.855, 0.0, 13.381], [1.349, -10.278, 13.381], [-7.013, -3.737, 13.381], [-4.046, -2.803, 13.381], [-1.079, -1.869, 13.381], [-6.204, -6.54, 13.381], [-3.237, -5.606, 13.381], [-0.27, -4.672, 13.381], [-5.394, -9.343, 13.381], [-2.428, -8.409, 13.381], [0.539, -7.475, 13.381], [2.428, -8.409, 13.39], [-4.316, -7.475, 13.39], [-1.349, -6.54, 13.39], [3.237, -11.212, 13.39], [-3.506, -10.278, 13.39], [-0.539, -9.343, 13.39], [0.809, -2.803, 13.39], [-5.934, -1.869, 13.39], [-2.967, -0.934, 13.39], [1.618, -5.606, 13.39], [-5.125, -4.672, 13.39], [-2.158, -3.737, 13.39], [3.237, -11.212, 11.273], [-3.506, -10.278, 11.273], [-0.539, -9.343, 11.273], [0.809, -2.803, 11.273], [-5.934, -1.869, 11.273], [-2.967, -0.934, 11.273], [1.618, -5.606, 11.273], [-5.125, -4.672, 11.273], [-2.158, -3.737, 11.273], [2.428, -8.409, 11.273], [-4.316, -7.475, 11.273], [-1.349, -6.54, 11.273], [0.539, -7.475, 11.269], [-6.204, -6.54, 11.269], [-3.237, -5.606, 11.269], [1.349, -10.278, 11.269], [-5.394, -9.343, 11.269], [-2.428, -8.409, 11.269], [-1.079, -1.869, 11.269], [-7.822, -0.934, 11.269], [-1.618, -11.212, 11.269], [-0.27, -4.672, 11.269], [-7.013, -3.737, 11.269], [-4.046, -2.803, 11.269], [1.349, -10.278, 9.165], [-5.394, -9.343, 9.165], [-2.428, -8.409, 9.165], [-1.079, -1.869, 9.165], [-7.822, -0.934, 9.165], [-1.618, -11.212, 9.165], [-0.27, -4.672, 9.165], [-7.013, -3.737, 9.165], [-4.046, -2.803, 9.165], [0.539, -7.475, 9.165], [-6.204, -6.54, 9.165], [-3.237, -5.606, 9.165], [-1.349, -6.54, 9.155], [1.618, -5.606, 9.155], [-5.125, -4.672, 9.155], [-0.539, -9.343, 9.155], [2.428, -8.409, 9.155], [-4.316, -7.475, 9.155], [-2.967, -0.934, 9.155], [3.237, -11.212, 9.155], [-3.506, -10.278, 9.155], [-2.158, -3.737, 9.155], [0.809, -2.803, 9.155], [-5.934, -1.869, 9.155], [-0.539, -9.343, 7.172], [2.428, -8.409, 7.172], [-4.316, -7.475, 7.172], [-2.967, -0.934, 7.172], [0.0, 0.0, 7.172], [-3.506, -10.278, 7.172], [-2.158, -3.737, 7.172], [0.809, -2.803, 7.172], [-5.934, -1.869, 7.172], [-1.349, -6.54, 7.172], [1.618, -5.606, 7.172], [-5.125, -4.672, 7.172], [-3.237, -5.606, 7.0], [-0.27, -4.672, 7.0], [-7.013, -3.737, 7.0], [-2.428, -8.409, 7.0], [0.539, -7.475, 7.0], [-6.204, -6.54, 7.0], [-1.618, -11.212, 7.0], [1.349, -10.278, 7.0], [-5.394, -9.343, 7.0], [-4.046, -2.803, 7.0], [-1.079, -1.869, 7.0], [-7.822, -0.934, 7.0]]}, "structure_after_dft": {"cell_A": [[-9.71, 0.0, 0.0], [3.237, -11.212, 0.0], [0.0, 0.0, 28.946]], "symbols": ["Mo", "S", "Se", "Mo", "S", "Se", "Mo", "S", "Se", "Mo", "S", "Se", "Mo", "S", "Se", "Mo", "S", "Se", "Mo", "S", "Se", "Mo", "S", "Se", "Mo", "S", "Se", "Mo", "S", "Se", "Mo", "S", "Se", "Mo", "S", "Se", "Ti", "Ti", "Ti", "Ti", "Ti", "Ti", "Ti", "Ti", "Ti", "Ti", "Ti", "Ti", "N", "N", "N", "N", "N", "N", "N", "N", "N", "N", "N", "N", "Ti", "Ti", "Ti", "Ti", "Ti", "Ti", "Ti", "Ti", "Ti", "Ti", "Ti", "Ti", "N", "N", "N", "N", "N", "N", "N", "N", "N", "N", "N", "N", "Ti", "Ti", "Ti", "Ti", "Ti", "Ti", "Ti", "Ti", "Ti", "Ti", "Ti", "Ti", "N", "N", "N", "N", "N", "N", "N", "N", "N", "N", "N", "N", "Ti", "Ti", "Ti", "Ti", "Ti", "Ti", "Ti", "Ti", "Ti", "Ti", "Ti", "Ti", "N", "N", "N", "N", "N", "N", "N", "N", "N", "N", "N", "N", "Ti", "Ti", "Ti", "Ti", "Ti", "Ti", "Ti", "Ti", "Ti", "Ti", "Ti", "Ti", "N", "N", "N", "N", "N", "N", "N", "N", "N", "N", "N", "N"], "positions_A": [[-4.708, -9.789, 20.195], [-4.689, -7.941, 21.744], [-4.664, -7.886, 18.514], [-6.294, -6.994, 20.229], [-6.307, -5.146, 21.79], [-6.296, -5.104, 18.566], [-7.927, -4.198, 20.281], [-7.943, -2.313, 21.782], [-7.978, -2.359, 18.556], [-1.472, -9.791, 20.218], [-1.448, -7.94, 21.761], [-1.432, -7.893, 18.546], [-3.064, -6.984, 20.251], [-3.082, -5.136, 21.81], [-3.062, -5.088, 18.601], [-4.701, -4.178, 20.288], [-4.732, -2.296, 21.791], [-4.732, -2.321, 18.574], [-6.346, -1.376, 20.24], [-6.338, 0.505, 21.734], [-6.338, 0.492, 18.505], [1.777, -9.813, 20.217], [1.806, -7.954, 21.751], [1.812, -7.943, 18.527], [0.187, -7.007, 20.253], [0.18, -5.154, 21.807], [0.176, -5.133, 18.594], [-1.452, -4.2, 20.308], [-1.473, -2.312, 21.804], [-1.491, -2.363, 18.597], [-3.103, -1.39, 20.272], [-3.091, 0.498, 21.753], [-3.094, 0.454, 18.539], [0.142, -1.4, 20.257], [0.16, 0.49, 21.739], [0.137, 0.432, 18.511], [-5.912, -1.886, 15.435], [-2.956, -0.921, 15.432], [0.008, 0.028, 15.465], [-5.136, -4.691, 15.437], [-2.157, -3.734, 15.433], [0.826, -2.783, 15.445], [-4.334, -7.501, 15.463], [-1.361, -6.553, 15.436], [1.604, -5.593, 15.434], [-3.488, -10.302, 15.46], [-0.539, -9.345, 15.431], [2.405, -8.386, 15.455], [-5.395, -9.344, 15.537], [-2.434, -8.42, 15.527], [0.523, -7.466, 15.533], [-7.811, -0.932, 15.537], [-1.604, -11.22, 15.537], [1.353, -10.267, 15.532], [-7.011, -3.737, 15.538], [-4.03, -2.813, 15.528], [-1.07, -1.857, 15.52], [-6.214, -6.544, 15.538], [-3.243, -5.618, 15.519], [-0.282, -4.662, 15.52], [-7.822, -0.934, 13.427], [-4.855, 0.0, 13.427], [1.349, -10.278, 13.427], [-7.013, -3.737, 13.427], [-4.046, -2.803, 13.427], [-1.079, -1.869, 13.427], [-6.204, -6.54, 13.427], [-3.237, -5.606, 13.427], [-0.27, -4.672, 13.427], [-5.394, -9.343, 13.427], [-2.428, -8.409, 13.427], [0.539, -7.475, 13.427], [2.428, -8.409, 13.43], [-4.316, -7.475, 13.43], [-1.349, -6.54, 13.43], [3.237, -11.212, 13.43], [-3.506, -10.278, 13.43], [-0.539, -9.343, 13.43], [0.809, -2.803, 13.43], [-5.934, -1.869, 13.43], [-2.967, -0.934, 13.43], [1.618, -5.606, 13.43], [-5.125, -4.672, 13.43], [-2.158, -3.737, 13.43], [3.237, -11.212, 11.31], [-3.506, -10.278, 11.31], [-0.539, -9.343, 11.31], [0.809, -2.803, 11.31], [-5.934, -1.869, 11.31], [-2.967, -0.934, 11.31], [1.618, -5.606, 11.31], [-5.125, -4.672, 11.31], [-2.158, -3.737, 11.31], [2.428, -8.409, 11.31], [-4.316, -7.475, 11.31], [-1.349, -6.54, 11.31], [0.539, -7.475, 11.315], [-6.204, -6.54, 11.315], [-3.237, -5.606, 11.315], [1.349, -10.278, 11.315], [-5.394, -9.343, 11.315], [-2.428, -8.409, 11.315], [-1.079, -1.869, 11.315], [-7.822, -0.934, 11.315], [-1.618, -11.212, 11.315], [-0.27, -4.672, 11.315], [-7.013, -3.737, 11.315], [-4.046, -2.803, 11.315], [1.349, -10.278, 9.21], [-5.394, -9.343, 9.21], [-2.428, -8.409, 9.21], [-1.079, -1.869, 9.21], [-7.822, -0.934, 9.21], [-1.618, -11.212, 9.21], [-0.27, -4.672, 9.21], [-7.013, -3.737, 9.21], [-4.046, -2.803, 9.21], [0.539, -7.475, 9.21], [-6.204, -6.54, 9.21], [-3.237, -5.606, 9.21], [-1.349, -6.54, 9.205], [1.618, -5.606, 9.205], [-5.125, -4.672, 9.205], [-0.539, -9.343, 9.205], [2.428, -8.409, 9.205], [-4.316, -7.475, 9.205], [-2.967, -0.934, 9.205], [3.237, -11.212, 9.205], [-3.506, -10.278, 9.205], [-2.158, -3.737, 9.205], [0.809, -2.803, 9.205], [-5.934, -1.869, 9.205], [-0.539, -9.343, 7.216], [2.428, -8.409, 7.216], [-4.316, -7.475, 7.216], [-2.967, -0.934, 7.216], [0.0, 0.0, 7.216], [-3.506, -10.278, 7.216], [-2.158, -3.737, 7.216], [0.809, -2.803, 7.216], [-5.934, -1.869, 7.216], [-1.349, -6.54, 7.216], [1.618, -5.606, 7.216], [-5.125, -4.672, 7.216], [-3.237, -5.606, 7.057], [-0.27, -4.672, 7.057], [-7.013, -3.737, 7.057], [-2.428, -8.409, 7.057], [0.539, -7.475, 7.057], [-6.204, -6.54, 7.057], [-1.618, -11.212, 7.057], [1.349, -10.278, 7.057], [-5.394, -9.343, 7.057], [-4.046, -2.803, 7.057], [-1.079, -1.869, 7.057], [-7.822, -0.934, 7.057]]}}, {"contact_thickness": "6 planes", "contact_strains": [0.0434, -0.0257], "area_A2": 108.87, "weight": 0.5, "values": {"electron_barrier_eV": 0.266, "hole_barrier_eV": 1.681, "work_function_of_slab_underside_eV": 2.877, "vacuum_level_change_on_adding_sheet_eV": 1.767, "rigid_work_of_separation_J_per_m2": 0.615, "spacing_between_outer_planes_A": 3.095}, "largest_force_eV_per_A": 0.007, "structure_from_learned_potential": {"cell_A": [[-9.71, 0.0, 0.0], [3.237, -11.212, 0.0], [0.0, 0.0, 31.069]], "symbols": ["Mo", "S", "Se", "Mo", "S", "Se", "Mo", "S", "Se", "Mo", "S", "Se", "Mo", "S", "Se", "Mo", "S", "Se", "Mo", "S", "Se", "Mo", "S", "Se", "Mo", "S", "Se", "Mo", "S", "Se", "Mo", "S", "Se", "Mo", "S", "Se", "Ti", "Ti", "Ti", "Ti", "Ti", "Ti", "Ti", "Ti", "Ti", "Ti", "Ti", "Ti", "N", "N", "N", "N", "N", "N", "N", "N", "N", "N", "N", "N", "Ti", "Ti", "Ti", "Ti", "Ti", "Ti", "Ti", "Ti", "Ti", "Ti", "Ti", "Ti", "N", "N", "N", "N", "N", "N", "N", "N", "N", "N", "N", "N", "Ti", "Ti", "Ti", "Ti", "Ti", "Ti", "Ti", "Ti", "Ti", "Ti", "Ti", "Ti", "N", "N", "N", "N", "N", "N", "N", "N", "N", "N", "N", "N", "Ti", "Ti", "Ti", "Ti", "Ti", "Ti", "Ti", "Ti", "Ti", "Ti", "Ti", "Ti", "N", "N", "N", "N", "N", "N", "N", "N", "N", "N", "N", "N", "Ti", "Ti", "Ti", "Ti", "Ti", "Ti", "Ti", "Ti", "Ti", "Ti", "Ti", "Ti", "N", "N", "N", "N", "N", "N", "N", "N", "N", "N", "N", "N", "Ti", "Ti", "Ti", "Ti", "Ti", "Ti", "Ti", "Ti", "Ti", "Ti", "Ti", "Ti", "N", "N", "N", "N", "N", "N", "N", "N", "N", "N", "N", "N"], "positions_A": [[-4.697, -9.8, 22.462], [-4.685, -7.949, 24.02], [-4.667, -7.904, 20.795], [-6.293, -7.003, 22.493], [-6.305, -5.149, 24.059], [-6.301, -5.12, 20.845], [-7.922, -4.203, 22.532], [-7.937, -2.319, 24.05], [-7.951, -2.356, 20.837], [-1.46, -9.8, 22.483], [-1.449, -7.945, 24.036], [-1.429, -7.909, 20.827], [-3.062, -6.995, 22.505], [-3.077, -5.142, 24.068], [-3.062, -5.104, 20.868], [-4.695, -4.19, 22.535], [-4.716, -2.31, 24.056], [-4.712, -2.328, 20.853], [-6.332, -1.384, 22.501], [-6.326, 0.492, 24.015], [-6.318, 0.482, 20.791], [1.787, -9.815, 22.479], [1.804, -7.955, 24.029], [1.805, -7.939, 20.812], [0.183, -7.01, 22.514], [0.176, -5.15, 24.069], [0.176, -5.137, 20.867], [-1.45, -4.202, 22.549], [-1.463, -2.316, 24.062], [-1.476, -2.357, 20.863], [-3.09, -1.393, 22.52], [-3.078, 0.489, 24.029], [-3.079, 0.462, 20.821], [0.153, -1.401, 22.506], [0.168, 0.481, 24.016], [0.153, 0.443, 20.788], [-5.924, -1.876, 17.512], [-2.96, -0.93, 17.51], [0.006, 0.011, 17.529], [-5.13, -4.682, 17.512], [-2.156, -3.739, 17.513], [0.818, -2.795, 17.513], [-4.325, -7.489, 17.526], [-1.354, -6.548, 17.51], [1.612, -5.601, 17.512], [-3.499, -10.288, 17.524], [-0.54, -9.346, 17.512], [2.418, -8.402, 17.521], [-5.392, -9.344, 17.632], [-2.432, -8.415, 17.629], [0.534, -7.47, 17.625], [-7.814, -0.931, 17.633], [-1.608, -11.216, 17.628], [1.357, -10.271, 17.628], [-7.008, -3.736, 17.628], [-4.033, -2.808, 17.621], [-1.068, -1.86, 17.621], [-6.205, -6.543, 17.631], [-3.237, -5.613, 17.62], [-0.273, -4.664, 17.62], [-7.822, -0.934, 15.497], [-4.855, 0.0, 15.497], [1.349, -10.278, 15.497], [-7.013, -3.737, 15.497], [-4.046, -2.803, 15.497], [-1.079, -1.869, 15.497], [-6.204, -6.54, 15.497], [-3.237, -5.606, 15.497], [-0.27, -4.672, 15.497], [-5.394, -9.343, 15.497], [-2.428, -8.409, 15.497], [0.539, -7.475, 15.497], [2.428, -8.409, 15.514], [-4.316, -7.475, 15.514], [-1.349, -6.54, 15.514], [3.237, -11.212, 15.514], [-3.506, -10.278, 15.514], [-0.539, -9.343, 15.514], [0.809, -2.803, 15.514], [-5.934, -1.869, 15.514], [-2.967, -0.934, 15.514], [1.618, -5.606, 15.514], [-5.125, -4.672, 15.514], [-2.158, -3.737, 15.514], [3.237, -11.212, 13.417], [-3.506, -10.278, 13.417], [-0.539, -9.343, 13.417], [0.809, -2.803, 13.417], [-5.934, -1.869, 13.417], [-2.967, -0.934, 13.417], [1.618, -5.606, 13.417], [-5.125, -4.672, 13.417], [-2.158, -3.737, 13.417], [2.428, -8.409, 13.417], [-4.316, -7.475, 13.417], [-1.349, -6.54, 13.417], [0.539, -7.475, 13.368], [-6.204, -6.54, 13.368], [-3.237, -5.606, 13.368], [1.349, -10.278, 13.368], [-5.394, -9.343, 13.368], [-2.428, -8.409, 13.368], [-1.079, -1.869, 13.368], [-7.822, -0.934, 13.368], [-1.618, -11.212, 13.368], [-0.27, -4.672, 13.368], [-7.013, -3.737, 13.368], [-4.046, -2.803, 13.368], [1.349, -10.278, 11.25], [-5.394, -9.343, 11.25], [-2.428, -8.409, 11.25], [-1.079, -1.869, 11.25], [-7.822, -0.934, 11.25], [-1.618, -11.212, 11.25], [-0.27, -4.672, 11.25], [-7.013, -3.737, 11.25], [-4.046, -2.803, 11.25], [0.539, -7.475, 11.25], [-6.204, -6.54, 11.25], [-3.237, -5.606, 11.25], [-1.349, -6.54, 11.291], [1.618, -5.606, 11.291], [-5.125, -4.672, 11.291], [-0.539, -9.343, 11.291], [2.428, -8.409, 11.291], [-4.316, -7.475, 11.291], [-2.967, -0.934, 11.291], [3.237, -11.212, 11.291], [-3.506, -10.278, 11.291], [-2.158, -3.737, 11.291], [0.809, -2.803, 11.291], [-5.934, -1.869, 11.291], [-0.539, -9.343, 9.169], [2.428, -8.409, 9.169], [-4.316, -7.475, 9.169], [-2.967, -0.934, 9.169], [0.0, 0.0, 9.169], [-3.506, -10.278, 9.169], [-2.158, -3.737, 9.169], [0.809, -2.803, 9.169], [-5.934, -1.869, 9.169], [-1.349, -6.54, 9.169], [1.618, -5.606, 9.169], [-5.125, -4.672, 9.169], [-3.237, -5.606, 9.152], [-0.27, -4.672, 9.152], [-7.013, -3.737, 9.152], [-2.428, -8.409, 9.152], [0.539, -7.475, 9.152], [-6.204, -6.54, 9.152], [-1.618, -11.212, 9.152], [1.349, -10.278, 9.152], [-5.394, -9.343, 9.152], [-4.046, -2.803, 9.152], [-1.079, -1.869, 9.152], [-7.822, -0.934, 9.152], [-2.428, -8.409, 7.174], [0.539, -7.475, 7.174], [-6.204, -6.54, 7.174], [-1.618, -11.212, 7.174], [1.349, -10.278, 7.174], [-5.394, -9.343, 7.174], [-4.046, -2.803, 7.174], [-1.079, -1.869, 7.174], [-7.822, -0.934, 7.174], [-3.237, -5.606, 7.174], [-0.27, -4.672, 7.174], [-7.013, -3.737, 7.174], [-5.125, -4.672, 7.0], [-2.158, -3.737, 7.0], [0.809, -2.803, 7.0], [-4.316, -7.475, 7.0], [-1.349, -6.54, 7.0], [1.618, -5.606, 7.0], [-3.506, -10.278, 7.0], [-0.539, -9.343, 7.0], [2.428, -8.409, 7.0], [-5.934, -1.869, 7.0], [-2.967, -0.934, 7.0], [3.237, -11.212, 7.0]]}, "structure_after_dft": {"cell_A": [[-9.71, 0.0, 0.0], [3.237, -11.212, 0.0], [0.0, 0.0, 31.069]], "symbols": ["Mo", "S", "Se", "Mo", "S", "Se", "Mo", "S", "Se", "Mo", "S", "Se", "Mo", "S", "Se", "Mo", "S", "Se", "Mo", "S", "Se", "Mo", "S", "Se", "Mo", "S", "Se", "Mo", "S", "Se", "Mo", "S", "Se", "Mo", "S", "Se", "Ti", "Ti", "Ti", "Ti", "Ti", "Ti", "Ti", "Ti", "Ti", "Ti", "Ti", "Ti", "N", "N", "N", "N", "N", "N", "N", "N", "N", "N", "N", "N", "Ti", "Ti", "Ti", "Ti", "Ti", "Ti", "Ti", "Ti", "Ti", "Ti", "Ti", "Ti", "N", "N", "N", "N", "N", "N", "N", "N", "N", "N", "N", "N", "Ti", "Ti", "Ti", "Ti", "Ti", "Ti", "Ti", "Ti", "Ti", "Ti", "Ti", "Ti", "N", "N", "N", "N", "N", "N", "N", "N", "N", "N", "N", "N", "Ti", "Ti", "Ti", "Ti", "Ti", "Ti", "Ti", "Ti", "Ti", "Ti", "Ti", "Ti", "N", "N", "N", "N", "N", "N", "N", "N", "N", "N", "N", "N", "Ti", "Ti", "Ti", "Ti", "Ti", "Ti", "Ti", "Ti", "Ti", "Ti", "Ti", "Ti", "N", "N", "N", "N", "N", "N", "N", "N", "N", "N", "N", "N", "Ti", "Ti", "Ti", "Ti", "Ti", "Ti", "Ti", "Ti", "Ti", "Ti", "Ti", "Ti", "N", "N", "N", "N", "N", "N", "N", "N", "N", "N", "N", "N"], "positions_A": [[-4.694, -9.791, 22.319], [-4.676, -7.941, 23.865], [-4.655, -7.891, 20.637], [-6.283, -6.995, 22.351], [-6.295, -5.146, 23.91], [-6.286, -5.106, 20.686], [-7.915, -4.198, 22.4], [-7.93, -2.314, 23.902], [-7.96, -2.356, 20.677], [-1.458, -9.792, 22.341], [-1.437, -7.939, 23.882], [-1.421, -7.896, 20.666], [-3.052, -6.985, 22.371], [-3.07, -5.136, 23.928], [-3.051, -5.09, 20.718], [-4.688, -4.179, 22.407], [-4.717, -2.299, 23.912], [-4.716, -2.321, 20.695], [-6.331, -1.377, 22.364], [-6.323, 0.503, 23.858], [-6.324, 0.489, 20.63], [1.79, -9.811, 22.339], [1.817, -7.952, 23.873], [1.82, -7.941, 20.649], [0.196, -7.006, 22.374], [0.191, -5.152, 23.926], [0.187, -5.132, 20.712], [-1.441, -4.2, 22.426], [-1.459, -2.312, 23.923], [-1.477, -2.361, 20.715], [-3.089, -1.39, 22.392], [-3.077, 0.498, 23.875], [-3.081, 0.455, 20.66], [0.155, -1.399, 22.377], [0.173, 0.489, 23.862], [0.151, 0.436, 20.634], [-5.915, -1.884, 17.522], [-2.958, -0.924, 17.519], [0.007, 0.025, 17.547], [-5.135, -4.689, 17.524], [-2.158, -3.735, 17.52], [0.823, -2.786, 17.53], [-4.331, -7.497, 17.545], [-1.358, -6.55, 17.522], [1.606, -5.595, 17.521], [-3.491, -10.298, 17.542], [-0.538, -9.344, 17.519], [2.409, -8.389, 17.539], [-5.395, -9.345, 17.633], [-2.435, -8.419, 17.624], [0.525, -7.467, 17.63], [-7.813, -0.932, 17.632], [-1.606, -11.219, 17.632], [1.354, -10.268, 17.628], [-7.012, -3.737, 17.634], [-4.032, -2.812, 17.624], [-1.071, -1.857, 17.619], [-6.212, -6.544, 17.634], [-3.243, -5.618, 17.618], [-0.281, -4.662, 17.619], [-7.822, -0.934, 15.507], [-4.855, 0.0, 15.507], [1.349, -10.278, 15.507], [-7.013, -3.737, 15.507], [-4.046, -2.803, 15.507], [-1.079, -1.869, 15.507], [-6.204, -6.54, 15.507], [-3.237, -5.606, 15.507], [-0.27, -4.672, 15.507], [-5.394, -9.343, 15.507], [-2.428, -8.409, 15.507], [0.539, -7.475, 15.507], [2.428, -8.409, 15.542], [-4.316, -7.475, 15.542], [-1.349, -6.54, 15.542], [3.237, -11.212, 15.542], [-3.506, -10.278, 15.542], [-0.539, -9.343, 15.542], [0.809, -2.803, 15.542], [-5.934, -1.869, 15.542], [-2.967, -0.934, 15.542], [1.618, -5.606, 15.542], [-5.125, -4.672, 15.542], [-2.158, -3.737, 15.542], [3.237, -11.212, 13.441], [-3.506, -10.278, 13.441], [-0.539, -9.343, 13.441], [0.809, -2.803, 13.441], [-5.934, -1.869, 13.441], [-2.967, -0.934, 13.441], [1.618, -5.606, 13.441], [-5.125, -4.672, 13.441], [-2.158, -3.737, 13.441], [2.428, -8.409, 13.441], [-4.316, -7.475, 13.441], [-1.349, -6.54, 13.441], [0.539, -7.475, 13.395], [-6.204, -6.54, 13.395], [-3.237, -5.606, 13.395], [1.349, -10.278, 13.395], [-5.394, -9.343, 13.395], [-2.428, -8.409, 13.395], [-1.079, -1.869, 13.395], [-7.822, -0.934, 13.395], [-1.618, -11.212, 13.395], [-0.27, -4.672, 13.395], [-7.013, -3.737, 13.395], [-4.046, -2.803, 13.395], [1.349, -10.278, 11.288], [-5.394, -9.343, 11.288], [-2.428, -8.409, 11.288], [-1.079, -1.869, 11.288], [-7.822, -0.934, 11.288], [-1.618, -11.212, 11.288], [-0.27, -4.672, 11.288], [-7.013, -3.737, 11.288], [-4.046, -2.803, 11.288], [0.539, -7.475, 11.288], [-6.204, -6.54, 11.288], [-3.237, -5.606, 11.288], [-1.349, -6.54, 11.336], [1.618, -5.606, 11.336], [-5.125, -4.672, 11.336], [-0.539, -9.343, 11.336], [2.428, -8.409, 11.336], [-4.316, -7.475, 11.336], [-2.967, -0.934, 11.336], [3.237, -11.212, 11.336], [-3.506, -10.278, 11.336], [-2.158, -3.737, 11.336], [0.809, -2.803, 11.336], [-5.934, -1.869, 11.336], [-0.539, -9.343, 9.23], [2.428, -8.409, 9.23], [-4.316, -7.475, 9.23], [-2.967, -0.934, 9.23], [0.0, 0.0, 9.23], [-3.506, -10.278, 9.23], [-2.158, -3.737, 9.23], [0.809, -2.803, 9.23], [-5.934, -1.869, 9.23], [-1.349, -6.54, 9.23], [1.618, -5.606, 9.23], [-5.125, -4.672, 9.23], [-3.237, -5.606, 9.194], [-0.27, -4.672, 9.194], [-7.013, -3.737, 9.194], [-2.428, -8.409, 9.194], [0.539, -7.475, 9.194], [-6.204, -6.54, 9.194], [-1.618, -11.212, 9.194], [1.349, -10.278, 9.194], [-5.394, -9.343, 9.194], [-4.046, -2.803, 9.194], [-1.079, -1.869, 9.194], [-7.822, -0.934, 9.194], [-2.428, -8.409, 7.227], [0.539, -7.475, 7.227], [-6.204, -6.54, 7.227], [-1.618, -11.212, 7.227], [1.349, -10.278, 7.227], [-5.394, -9.343, 7.227], [-4.046, -2.803, 7.227], [-1.079, -1.869, 7.227], [-7.822, -0.934, 7.227], [-3.237, -5.606, 7.227], [-0.27, -4.672, 7.227], [-7.013, -3.737, 7.227], [-5.125, -4.672, 7.064], [-2.158, -3.737, 7.064], [0.809, -2.803, 7.064], [-4.316, -7.475, 7.064], [-1.349, -6.54, 7.064], [1.618, -5.606, 7.064], [-3.506, -10.278, 7.064], [-0.539, -9.343, 7.064], [2.428, -8.409, 7.064], [-5.934, -1.869, 7.064], [-2.967, -0.934, 7.064], [3.237, -11.212, 7.064]]}}], "notes_on_the_results": {"notes": ["the sheet is polar, so its ionisation energy and affinity are those of the side that faces the contact; on the free sheet's far side the vacuum level differs from that side's by +0.74 eV, in r²SCAN", "in the slab's own method the sheet's conduction edge lies at +0.06 eV from the Fermi level, so with 0.1 eV of smearing electrons enter that band and hold the Fermi level there; the electron barrier uses HSE06's edge with its spin–orbit shift, which lies at +0.20 eV from that one"]}, "run_times": ["starting structure from the learned potential PET-MAD, 2 runs (156 to 180 atoms): 58 to 66 s each on 16 vCPUs (AMD EPYC).", "r²SCAN+rVV10 relaxation in our DFT code, 2 runs (156 to 180 atoms): 536 to 681 s each on 60 vCPUs (AMD EPYC, Intel Xeon).", "r²SCAN+rVV10 single point in our DFT code, 2 runs (156 to 180 atoms): 199 to 366 s each on 60 vCPUs (AMD EPYC, Intel Xeon).", "r²SCAN+rVV10 single points on the whole and its two parts in our DFT code, 2 runs (156 to 180 atoms): 207 to 448 s each on 60 vCPUs (AMD EPYC)."]}